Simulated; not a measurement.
{"property": "core-level binding energies and their shifts (XPS)", "surface": "Mo(110), with half a layer of O in threefold hollows (2×1)", "species": "hexyne (3-hexyne), adsorbed whole. 2 of its C are each bonded to 3 Mo of the surface. Within the slab 2 Mo–O bonds opened and 2 Mo–O bonds formed.", "structure_from": "r²SCAN+rVV10 in our DFT code relaxed it, after a search with a learned potential. It's the lowest structure found in which the adsorbate stays whole, and its reactions, which may lead lower, weren't searched for. In that functional it lies at -3.54 eV from the clean slab and the free adsorbate.", "series": ["Core levels after adsorption of hexyne on metals with adsorbed O, changing the metal, with its usual cover of O", "Core levels after adsorption of hexyne on the metals, nitrides and oxides that meet in selective deposition, changing the surface"], "slab": "The slab was cut from the bulk crystal, with 4 atomic layers. The lowest 2 are held at the bulk's places. Here its cell has 64 Mo, 8 O, 6 C and 10 H in all, on 1.12 nm², which makes 0.89 of the added species per nm². The pattern of O is borrowed from W(110).", "definition": "A binding energy is the energy that takes one electron out of that atom's core shell, with the other electrons relaxed and the nuclei held, as in the main line of an X-ray photoelectron spectrum (XPS). It counts from the Fermi level. For a shift from a gas, the clean face's work function is added. A shift is this line less the other, so that a positive one is a higher binding energy. Its initial-state part is the change in the depth of the shell's Kohn–Sham level without a hole, and its final-state part is the rest, which is negative where the hole is better screened. Satellites, multiplets and vibrations are left out.", "method": "Plane-wave PAW DFT in VASP 6.6.1, in r²SCAN, RPBE and PBEsol, all on that one structure, with a cutoff of 450 eV, real-space projectors, Gaussian smearing of 0.15 eV, a Γ-centred 3×3 mesh, and the Coulomb kernel cut off across the vacuum. The PAW files are Mo_sv, O, C and H. Each energy is the difference of two self-consistent total energies, with and without the hole (ΔSCF). The hole is spherical and has no spin, and the rest of the core is frozen. The runs have no spin. The electron goes to the Fermi level. Our own classical correction, for a charge and its mirror image with the calculated dipole, takes out the repulsion of the hole's periodic images. Charges are Bader's, from critic2, and count the hole's own. They're only a rough guide to a shift, since a hole makes its atom's basin swell, and the border between two atoms of one element moves easily. So a species' gain of Bader electrons overstates what the hole draws from the slab, most of all where its atom is bonded to the surface. A bond here is a distance within about 0.4 Å of the sum of two covalent radii.", "scale": "The calculation gives only differences, so each functional is made to match one measured line of each element, which no shift depends on: C 1s at 290.84 eV in CH4 gas (as given by Wang and Chong, 2025); Mo 3d5/2 at 227.9 eV from the Fermi level in molybdenum (as given by the X-Ray Data Booklet).", "known_errors": "Our lab check was on faces of metals, clean and with atoms or small molecules. r²SCAN missed 19 measured shifts of the substrate's own top atoms by 0.07 eV on average, or 20% of their mean size (RPBE by 0.06 eV and PBEsol by 0.06 eV), and by 0.1 at most, and had the right sign in 15 of the 15 of 0.2 eV or more. It missed 34 binding energies by 0.20 eV on average, or 0.05% (RPBE by 0.26 eV and PBEsol by 0.27 eV), and by 0.7 at most. In a change of those from one species or surface to another it missed by 0.29 eV, or 23% of the changes' mean size. That met our own marks. It had no case like this one, with such a species on this sort of substrate, so these values' errors may be larger. On the molecules by which we chose the PAW files, r²SCAN's shifts differed on average from those of all-electron PySCF, whose whole core relaxes, by 0.05 eV for C (1%; 10 molecules; 0.03 eV in the final-state part alone) and 0.17 eV for Mo (3%; 4 molecules; 0.04 eV in the final-state part alone). In tests on Al, Cu or Ru, a line moved by 0.02 eV on average and 0.07 at most with the holes twice as far apart, at the same coverage (6 holes, in PBEsol); by 0.01 eV on average and 0.02 at most with a finer k-mesh (6 holes, in PBEsol); by 0.04 eV on average and 0.14 at most with a cutoff of 600 eV and exact projectors (6 holes, in r²SCAN). At the top of a tall species the holes' distance moved one by 0.11 eV. No thicker slab of a metal was tested. No shift of a surface species from a free molecule was checked against measurements, and such a one also has the error of the face's vacuum level. The lines are for this coverage, and include the field of the species in the other cells. In three PBEsol tests outside metals, a quarter of the coverage moved a line by 0.14 to 0.37 eV, or 14 to 27% of the species' change to the vacuum level. A line also depends on its structure: bonds 0.02 Å shorter moved one molecule's Hf 4f by 0.22 eV.", "substrate": {"about": "Its own lines are of a hole in a supercell of 64 atoms of the bulk crystal, at the slab's calculated lattice. The scales' crystals have lattices of their own, so even a pure metal's line can differ a little from the one that sets its scale.", "binding_energy_eV": {"Mo 3d5/2": {"r²SCAN": 227.9, "RPBE": 227.9, "PBEsol": 227.9}}, "clean_face's_work_function_eV": {"r²SCAN": 5.09, "RPBE": 4.9, "PBEsol": 5.16}, "work_function_with_the_species_in_r²SCAN_eV": 4.53}, "lines": [{"line": "C 1s", "atom": "C1", "which_is": "C in hexyne, bonded to 2 C, and to 3 Mo of the surface", "atoms_like_it_with_itself": 2, "bond_lengths_ang": {"C": [1.41, 1.52], "surface Mo": [2.17, 2.26, 2.36]}, "height_over_the_clean_face's_outermost_heavy_atom_ang": 0.5, "binding_energy_eV": {"r²SCAN": 283.57, "RPBE": 283.66, "PBEsol": 283.85}, "shifts": [{"from": "free hexyne's C bonded to 2 C", "eV": {"r²SCAN": -1.14, "RPBE": -1.15, "PBEsol": -0.93}, "initial-state_part_in_r²SCAN_eV": 2.33, "final-state_part_in_r²SCAN_eV": -3.47}], "in_r²SCAN": {"bader_charge_without_and_with_the_hole_e": [-0.58, -1.3], "species'_gain_of_bader_electrons_with_the_hole": 0.93, "range_of_the_like_atoms'_initial-state_shifts_from_this_one_eV": [0.0, 0.08], "correction_for_the_hole's_images_already_included_eV": 0.0}}, {"line": "C 1s", "atom": "C2", "which_is": "C in hexyne, bonded to 2 H and 2 C", "atoms_like_it_with_itself": 1, "bond_lengths_ang": {"H": [1.09, 1.09], "C": [1.52, 1.53]}, "height_over_the_clean_face's_outermost_heavy_atom_ang": 1.9, "binding_energy_eV": {"r²SCAN": 284.34, "RPBE": 284.4, "PBEsol": 284.4}, "shifts": [{"from": "free hexyne's C bonded to 2 H and 2 C", "eV": {"r²SCAN": -1.85, "RPBE": -1.89, "PBEsol": -1.73}, "initial-state_part_in_r²SCAN_eV": 0.47, "final-state_part_in_r²SCAN_eV": -2.32}], "in_r²SCAN": {"bader_charge_without_and_with_the_hole_e": [0.06, -1.05], "species'_gain_of_bader_electrons_with_the_hole": 0.57, "correction_for_the_hole's_images_already_included_eV": -0.08}}, {"line": "C 1s", "atom": "C3", "which_is": "C in hexyne, bonded to 2 H and 2 C", "atoms_like_it_with_itself": 1, "bond_lengths_ang": {"H": [1.1, 1.1], "C": [1.52, 1.53]}, "height_over_the_clean_face's_outermost_heavy_atom_ang": 1.7, "binding_energy_eV": {"r²SCAN": 284.5, "RPBE": 284.54, "PBEsol": 284.54}, "shifts": [{"from": "free hexyne's C bonded to 2 H and 2 C", "eV": {"r²SCAN": -1.69, "RPBE": -1.75, "PBEsol": -1.59}, "initial-state_part_in_r²SCAN_eV": 0.83, "final-state_part_in_r²SCAN_eV": -2.52}], "in_r²SCAN": {"bader_charge_without_and_with_the_hole_e": [0.07, -1.07], "species'_gain_of_bader_electrons_with_the_hole": 0.56, "correction_for_the_hole's_images_already_included_eV": -0.06}}, {"line": "C 1s", "atom": "C4", "which_is": "C in hexyne, bonded to 3 H and C", "atoms_like_it_with_itself": 2, "bond_lengths_ang": {"H": [1.09, 1.09, 1.09], "C": [1.53]}, "height_over_the_clean_face's_outermost_heavy_atom_ang": 2.7, "binding_energy_eV": {"r²SCAN": 284.37, "RPBE": 284.45, "PBEsol": 284.39}, "shifts": [{"from": "free hexyne's C bonded to 3 H and C", "eV": {"r²SCAN": -1.12, "RPBE": -1.19, "PBEsol": -1.06}, "initial-state_part_in_r²SCAN_eV": 0.62, "final-state_part_in_r²SCAN_eV": -1.74}], "in_r²SCAN": {"bader_charge_without_and_with_the_hole_e": [0.01, -1.08], "species'_gain_of_bader_electrons_with_the_hole": 0.47, "range_of_the_like_atoms'_initial-state_shifts_from_this_one_eV": [0.0, 0.09], "correction_for_the_hole's_images_already_included_eV": -0.18}}, {"line": "Mo 3d5/2", "atom": "Mo5", "which_is": "surface Mo bonded to O and 10 Mo, and to 2 C of the species", "atoms_like_it_with_itself": 2, "bond_lengths_ang": {"O": [2.08], "Mo": "2.66 to 3.15", "species C": [2.26, 2.36]}, "height_over_the_clean_face's_outermost_heavy_atom_ang": -1.1, "binding_energy_eV": {"r²SCAN": 228.2, "RPBE": 228.15, "PBEsol": 228.15}, "shifts": [{"from": "the substrate's own line", "eV": {"r²SCAN": 0.31, "RPBE": 0.26, "PBEsol": 0.25}, "initial-state_part_in_r²SCAN_eV": 0.38, "final-state_part_in_r²SCAN_eV": -0.07}], "in_r²SCAN": {"bader_charge_without_and_with_the_hole_e": [0.58, 0.11], "range_of_the_like_atoms'_initial-state_shifts_from_this_one_eV": [0.0, 0.09], "correction_for_the_hole's_images_already_included_eV": 0.0}}, {"line": "Mo 3d5/2", "atom": "Mo6", "which_is": "surface Mo bonded to O and 10 Mo, and to C of the species", "atoms_like_it_with_itself": 1, "bond_lengths_ang": {"O": [2.04], "Mo": "2.58 to 3.18", "species C": [2.18]}, "height_over_the_clean_face's_outermost_heavy_atom_ang": -1.2, "binding_energy_eV": {"r²SCAN": 227.95, "RPBE": 227.92, "PBEsol": 227.91}, "shifts": [{"from": "the substrate's own line", "eV": {"r²SCAN": 0.06, "RPBE": 0.03, "PBEsol": 0.01}, "initial-state_part_in_r²SCAN_eV": 0.04, "final-state_part_in_r²SCAN_eV": 0.02}], "in_r²SCAN": {"bader_charge_without_and_with_the_hole_e": [0.56, 0.08], "correction_for_the_hole's_images_already_included_eV": 0.0}}, {"line": "Mo 3d5/2", "atom": "Mo7", "which_is": "surface Mo bonded to O and 10 Mo, and to C of the species", "atoms_like_it_with_itself": 1, "bond_lengths_ang": {"O": [2.05], "Mo": "2.66 to 3.25", "species C": [2.17]}, "height_over_the_clean_face's_outermost_heavy_atom_ang": -1.1, "binding_energy_eV": {"r²SCAN": 228.23, "RPBE": 228.18, "PBEsol": 228.18}, "shifts": [{"from": "the substrate's own line", "eV": {"r²SCAN": 0.34, "RPBE": 0.29, "PBEsol": 0.28}, "initial-state_part_in_r²SCAN_eV": 0.39, "final-state_part_in_r²SCAN_eV": -0.05}], "in_r²SCAN": {"bader_charge_without_and_with_the_hole_e": [0.64, 0.18], "correction_for_the_hole's_images_already_included_eV": 0.0}}], "agreement_of_the_functionals": {"shifts_whose_sign_they_agree_on": 6, "shifts_whose_sign_they_disagree_on": 0, "other_shifts_within_0.1_eV_of_zero_in_one_or_more": 1, "their_mean_span": "0.12 eV, or 13% of the shifts' mean size"}, "clean_face's_top_atoms'_binding_energies_in_r²SCAN_eV": ["Mo bonded to 2 O and 10 Mo, 1.1 Å deep: 228.29", "Mo bonded to O and 10 Mo, 1.2 Å deep: 228.05", "Mo bonded to 14 Mo, 3.4 Å deep: 228.01"], "structure": {"about": "In Å, with z along the outward normal. The atoms with lines are numbered, and the rest of the species and the slab's nearest atoms follow.", "cell_ang": [[10.891, 0.0, 0.0], [-3.63, 10.268, 0.0], [0.0, 0.0, 22.0]], "atoms": ["C1 0.00 0.00 0.00", "C2 -1.74 1.23 1.39", "C3 0.59 -0.69 1.22", "C4 1.32 0.22 2.21", "Mo5 -1.35 -0.85 -1.59", "Mo6 -2.21 1.68 -1.65", "Mo7 1.31 -0.76 -1.55", "C -1.27 2.62 1.83", "C -1.14 0.83 0.05", "H -1.58 2.82 2.86", "H -1.71 3.39 1.20", "H -0.18 2.71 1.78", "H -2.83 1.22 1.33", "H -1.46 0.48 2.14", "H -0.22 -1.24 1.71", "H 1.30 -1.47 0.89", "H 2.05 0.84 1.69", "H 1.85 -0.39 2.94", "H 0.63 0.87 2.74", "O -3.57 2.62 -0.46", "O 2.82 0.09 -0.45", "O -1.85 -2.50 -0.43", "Mo 0.36 1.74 -1.56", "Mo -3.15 0.41 -3.81", "Mo -1.33 2.99 -3.82", "Mo 2.29 0.41 -3.77", "Mo 2.20 -3.34 -1.66", "Mo -3.13 4.25 -1.59", "Mo -0.42 0.42 -3.84", "Mo -4.10 -0.88 -1.73", "Mo -2.23 -2.19 -3.85", "O 1.84 2.63 -0.40", "Mo -0.41 -3.45 -1.58", "Mo 0.46 -2.14 -3.82", "Mo -5.03 1.74 -1.58", "Mo 4.14 -0.90 -1.57", "O 3.63 -2.56 -0.45", "Mo 3.18 1.71 -1.62", "Mo -3.23 -3.34 -1.66", "Mo -4.07 2.99 -3.81", "Mo -0.52 4.37 -1.64", "O -5.28 0.05 -0.44", "Mo 3.20 -2.15 -3.80"]}, "run_times": ["the ground state of a slab in VASP, in PBEsol and then RPBE and then r²SCAN (88 atoms): 3,831 s on 16 vCPUs (AMD EPYC).", "a core hole of a slab in VASP, in PBEsol and then RPBE and then r²SCAN, 7 runs (88 atoms): 2,830 to 4,125 s each on 16 vCPUs (AMD EPYC, Intel Xeon)."]}